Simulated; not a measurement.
{"formula": "V6C3N", "space_group": "R3", "property": "orbital make-up of the electronic states", "method": {"name": "r²SCAN, with Löwdin's projections of the states", "program": "our DFT code", "known_error": "In our tests on 61 crystals, our DFT code and VASP agreed within 0.05 eV on a centre and 1 point on a share nine times in ten, but another choice of orbitals often changes a share by 10 to 60% of itself, and typically moves a centre by 0.1 eV, or by 0.3 for an early metal's d and 0.7 for a metal's p."}, "notes": ["Our DFT code projects the states on free atoms' orbitals, made orthogonal by Löwdin's method, and our own script averages over energy, so counts and shares are approximate.", "A shell's centre is the mean energy of the middle 80% of its filled states, over all its element's atoms, and its marks are the means around their 10% and 90% points. Its count includes its share of the bonds, so a formally empty shell has one too.", "What a shell has below the lowest energy that is counted, as in the 2s bands of N, O and F, is left out, so its count can be short.", "Energies are from the Fermi level, and states are counted down to −12 eV. A shell may have gaps between its marks, so its centre is a mean and needn't be a level. Weight in a distant band can pull a mark far out, and the centre too.", "Densities of states are of both spins, and are converged to about 5%, except beside narrow peaks and in dips. Those at the Fermi level are averaged over about 0.1 eV, so beside a steep edge they take in its tail.", "The rest of the states lies in shells that aren't named, such as most elements' outer s, or in no orbital, as between the atoms. Most metals' empty p shells aren't projected on, so their neighbours' counts and shares take in part of that weight."], "values": {"filled_shells": {"V 3d": {"electrons_per_atom": 3.8, "centre_eV": -2.66, "lower_mark_eV": -6.2, "upper_mark_eV": -0.5}, "C 2p": {"electrons_per_atom": 3.3, "centre_eV": -4.51, "lower_mark_eV": -6.2, "upper_mark_eV": -2.9}, "N 2p": {"electrons_per_atom": 4.1, "centre_eV": -6.13, "lower_mark_eV": -7.0, "upper_mark_eV": -3.9}}, "states_at_the_fermi_level_per_eV_per_atom": 0.7, "mean_states_per_eV_per_atom_in_ranges_from_the_fermi_level": {"−1.5 to 0 eV": 0.55, "−0.3 to 0 eV": 0.67, "0 to 0.3 eV": 0.48, "0 to 1.5 eV": 0.86}, "shares_at_the_fermi_level_percent": {"V 3d": 90, "C 2p": 5, "N 2p": 2, "the rest": 3}, "states_at_the_fermi_level_per_eV_per_atom_of_its_element": {"V 3d": 1.06, "C 2p": 0.12, "N 2p": 0.11}}, "structure": {"cell": {"a": 5.024, "c": 13.797}, "sites": [["V", "9b", 0.0013, 0.6814, 0], ["V", "9b", 0.0044, 0.3246, 0.4999], ["C", "3a", 0, 0, 0.0945], ["C", "3a", 0, 0, 0.4068], ["C", "3a", 0, 0, 0.5928], ["N", "3a", 0, 0, 0.9066]], "relaxed_in": "r²SCAN", "starting_structure": "a calculated one from the Alexandria database"}, "ground_state": {"method": "r²SCAN", "program": "our DFT code", "energy_above_hull_meV_per_atom": 62, "magnetic_order": "none"}, "notes_on_the_results": {"notes": ["Within 1.5 eV of the Fermi level the density of states, per eV and atom and averaged over about 0.1 eV, is highest (1.38) at the upper end of that range. Within 1.5 eV of the Fermi level it is lowest (0.30) at −0.50 eV."]}, "run_times": {"this_property": ["Our DFT code, r²SCAN single point with density of states (10 atoms, 9×9×9 k-mesh, 16×16×16 k-mesh for the density of states): 40 s on 16 vCPUs (AMD EPYC)."]}}